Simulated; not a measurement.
{"formula": "ZrSiO4", "space_group": "I4_1/a", "property": "point defect", "of": {"defect": "Zr vacancy"}, "method": {"name": "r²SCAN supercell at one k-point, searched from several starting structures in PBEsol, corrected for its size, and set against HSE06's band edges", "program": "VASP 6.6.1, with our DFT code for the band edges and the permittivity, and pydefect 0.10.1 for the correction", "known_error": "This sort of defect wasn't checked systematically, but donors' levels deeper than 0.1 eV were 0.4 eV from measured ones on average, and anion vacancies' 0.6 eV, and localised holes were up to 0.8 eV too deep; formation energies were 0.5 eV off for Schottky and Frenkel pairs, nearly all in halides, and a like calculation of neutral oxygen vacancies was 0.8 eV off."}, "notes": ["Charges from +4 to −4 were calculated, in a supercell of 96 atoms whose images lie 9.5 Å apart. There, at one mean-value k-point, away from Γ, VASP relaxed 74 defect structures with PBEsol, and then, with r²SCAN, the best at each charge that the defect held. A relaxation stops, often at its first step in the second functional, once it is predicted to gain under 4 meV more in the first or 8 meV in the second, and that gain is counted. One that runs out of steps may have up to 50 meV left. The size correction (after Kumagai and Oba) uses a static permittivity of 13.6 to 15.6 by axis.", "The remaining notes are on the crystal's structure and ground state.", "The measured crystal that matches it was made under high pressure, and may be only metastable at normal pressure.", "A real form can lie above another if it is made at high pressure or temperature. DFT can also misrank two forms, as r²SCAN puts rutile above anatase, and hcp Co above bcc.", "The gap in r²SCAN is typically 20 to 30% too narrow, by our tests."], "caution": "Some of these results are doubtful; see the notes after them.", "structure": {"origin_choice": 2, "cell": {"a": 4.739, "c": 10.534}, "sites": [["Zr", "4a", 0, 0.25, 0.125], ["Si", "4b", 0, 0.25, 0.625], ["O", "16f", 0.1569, 0.0087, 0.2977]], "relaxed_in": "r²SCAN", "starting_structure": "a measured one from the Crystallography Open Database"}, "values": {"host_band_gap_eV": 5.98, "stable_charges": null, "transition_levels": [{"charges": "+2/+1", "above_valence_band_eV": null, "below_conduction_band_eV": null}, {"charges": "+1/0", "above_valence_band_eV": 1.49, "below_conduction_band_eV": 4.49}, {"charges": "0/-3", "above_valence_band_eV": 1.72, "below_conduction_band_eV": 4.25}, {"charges": "-3/-4", "above_valence_band_eV": 2.3, "below_conduction_band_eV": 3.68, "kind": "hole localised at the defect"}], "formation_energy_with_fermi_level_at_valence_band_top_eV": {"+2": null, "+1": 6.89, "0": 8.38, "-2": 12.1, "-3": 13.55, "-4": 15.85}, "formation_energy_with_fermi_level_in_mid_gap_eV": 3.89, "growth_for_these_energies": {"favours_the_defect": "most", "chemical_potentials_from_elements_at_0_K_eV": {"Zr": -9.03}, "in_equilibrium_with": ["the phases into which the crystal would decompose, in its place", "O₂ gas at 1000 K and 1 bar", "solid ZrO₂ from the Materials Project"]}, "opposite_growth": {"chemical_potentials_from_elements_at_0_K_eV": {"Zr": -2.16}, "in_equilibrium_with": ["the phases into which the crystal would decompose, in its place", "elemental Si", "solid SiO₂ from the Materials Project", "solid ZrO₂ from the Materials Project"], "adds_to_formation_energy_eV": 6.86}, "unpaired_electrons": {"+2": 0, "+1": 1, "0": 0, "-3": 1, "-4": 0}, "capture_of_a_carrier": {"charge_before": -3, "captures": "electron", "zero_phonon_line_eV": 3.68, "relaxation_energy_eV": 1.41, "mean_phonon_energy_meV": 73, "huang_rhys_factor": 19.3, "classical_barrier_to_nonradiative_capture_eV": 0.91, "emission_peak_if_radiative_eV": 2.26, "emission_width_at_300_K_eV": 0.8}}, "ground_state": {"method": "r²SCAN", "program": "our DFT code", "energy_above_hull_meV_per_atom": 69, "magnetic_order": "none"}, "notes_on_the_results": {"notes": ["Aligned by the mean electrostatic potential, HSE06's valence-band top lies 0.83 eV below r²SCAN's, and its conduction-band bottom 0.41 eV above r²SCAN's, whose gap is 4.74 eV with the supercell's settings. Unless it is said below, a deep level stays put while those edges move, so its depth changes by that edge's shift.", "The level (0/−3) is where those two charges cross, but the charge −1 may be stable between them, since its hole might trap itself in so polar a crystal, and no distortion that would trap it was calculated. The charge of 0 may not be stable at all, since the state at a charge of −1 may lie lower. At the level (−3/−4) the hole is localised on a pair of O that were 2.51 Å apart. Its energy is taken from the orbital that it empties, in the distorted cell with that orbital filled, since r²SCAN would spread it out, and moves with the valence-band top from r²SCAN to HSE06.", "At a charge of −4, its 8 nearest O (at first 2.15 to 2.27 Å away) move about 0.15 Å outwards. At a charge of 0, one O atom nearby moves 2.0 Å, and then has 2 O at 1.44 to 1.48 Å. At a charge of +1, with one unpaired electron and 86% of the atoms' spin on two O, one O atom nearby moves 2.0 Å, into the empty site, and then has 2 O at 1.29 to 1.44 Å. At a charge of +2, one O atom nearby moves 2.0 Å, into the empty site, and then has 2 O at 1.26 to 1.40 Å. At a charge of −3 the defect has the localised hole. It is shared by two O, which close from 2.51 to 2.21 Å and hold 61% and 26% of its orbital.", "At a charge of −2 it or the atoms near it can rearrange, but the best such structure that was found seems to miss being stable by 0.27 eV (which isn't settled) where it comes nearest: its 8 nearest O (at first 2.15 to 2.27 Å away) move by 0.1 to 0.8 Å outwards, and two O have formed a bond of 1.49 Å.", "These energies put the crystal 28 meV per atom above its competing phases of other formulas, which is within the functional's error, so it is taken as level with them, which narrows the chemical potentials' range or fixes them.", "At a charge of −3 the defect can capture an electron from the conduction-band bottom, which frees 3.68 eV. The atoms then move, by 2.2 amu^½ Å in mass-weighted distance, and give 1.41 eV to phonons, so the emission peaks at 2.26 eV. Of that relaxation, 0.34 eV is the correction for the cell's size, mostly for the ions' polarisation beyond it. The motion and its forces are only those within the cell. By the forces that set off that motion, the phonons' mean energy is 73 meV, and so the Huang–Rhys factor is 19. That makes the band 0.76 eV wide at half its height in the cold, and 0.80 eV at 300 K. The two states' parabolas cross 0.91 eV up, which is the classical barrier to capture without light. Any error in HSE06's gap passes into these energies. Stiff modes rule the phonons' mean energy, so the Huang–Rhys factor is a lower bound. The electron is taken from its band's edge, though by this method it first traps itself in this crystal, by 0.70 eV, which would lower the zero-phonon line by as much. In our tests in GaN, this method's emission peaks were 0.15 to 0.9 eV too low.", "At a charge of +3 at least one starting structure didn't settle, or rearranged the whole cell, and is left out. At a charge of −2 or above, the vacancy's holes can bond the anions around it in many ways. So further starting structures brought those anions together, or moved one towards the empty site. The most promising new structures, if any, were also relaxed in r²SCAN, and count where it finds them clearly lower. A still lower one isn't ruled out.", "This method gives each carrier all of its band edge's move from r²SCAN to HSE06, or none of it, though a carrier may really take a part. Carriers that several atoms near the defect share are given none, which may leave the calculated state too low at a charge of +2. So the energy at a charge of +2 turns on that, and isn't settled. That leaves the list of stable charges and the level (+2/+1) unsettled.", "These further numbers aren't settled. States at a charge of +3 and −1 aren't counted, since this method can't put a further, loosely held hole on the same footing as the trapped first one. If they are counted, then by r²SCAN's own states, at +4, +3, +2, +1, 0, −1, −2, −3 and −4, without the trapped one, (+3/+1) lies 0.84 eV above the valence-band top, the metastable (−1/−2) lies 1.51 eV above the valence-band top and (0/−2) lies 1.86 eV above the valence-band top. With the Fermi level at (+2/+1), the uncounted state at a charge of +3 lies 0.37 eV below the two that cross there. That leaves the same results unsettled.", "With the Fermi level at the valence-band top, Si on Zr's site and a distant vacancy of Si together seem to cost less, so there this vacancy may turn into such a pair. By this method a hole also traps itself in the perfect crystal, by 0.44 eV, so no more than the rest of its depth binds it to the defect.", "These numbers aren't settled, and are only for information. The charges that came out stable are +2, +1, 0, −3 and −4. With the Fermi level at the valence-band top, the formation energy came out at 6.24 eV at a charge of +2. Counted from the valence-band top, the runs put the level (+2/+1) at 0.65 eV.", "O₂ is taken as no richer than at 1000 K and 1 bar, and all else is at 0 K. With the Fermi level less than 2.02 eV below the conduction-band bottom its energy is below zero, so it would form until it had pushed the Fermi level back.", "The size correction reaches 3.4 eV, so the energy at a charge of −4 is less sure. Only the nearest neighbours are listed, so longer bonds may be left out. HSE06 often makes so wide a gap too narrow, by a few tenths of an eV or, in the widest, by over 2 eV, so levels may lie further from one edge or both than is given, and one just inside the true gap may be missed. The edges' error also passes into the formation energies of charged states, and of those with a shallow or localised carrier.", "The remaining notes are on the crystal's structure and ground state.", "The crystal lies 69 meV per atom above another structure of this formula, a measured one (COD 9005518) in space group I4_1/amd."]}, "run_times": {"this_property": ["Our DFT code, r²SCAN single point (12 atoms, 75 k-points): 5 s on 4 vCPUs (AMD EPYC).", "Our DFT code, HSE06 single point with band energies (12 atoms, 4×4×4 k-mesh, bands at 2 k-points): 21 s on 16 vCPUs (AMD EPYC).", "Our DFT code, r²SCAN single point with band energies (12 atoms, 147 k-points, bands at 4 k-points): 6 s on 4 vCPUs (AMD EPYC).", "Our DFT code, r²SCAN DFPT Γ-point phonons, permittivity and Born charges with their ground state (12 atoms, 75 k-points, further k-points of its own for the field's response): 12 s on 16 vCPUs (AMD EPYC).", "pydefect, finite-size charge corrections, 77 runs: 2 to 3 s each on 4 vCPUs, summing to 2.9 min.", "Its runs, timed or not, include those on the perfect crystal, and any on an element, but not those behind its hull of competing phases."]}}